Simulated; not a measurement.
{"formula": "YNi3Al9", "space_group": "R32", "property": "surface energy and work function", "of": {"face": "(0 0 0 1)", "terminations": ["3 Al, with 3 Ni at 0.38 Å beneath it as cut", "Y2Al3, with 3 Al at 1.85 Å beneath it as cut"]}, "method": {"name": "r²SCAN on a slab", "program": "dft", "known_error": "In our r²SCAN tests, work functions were 0.2 eV too low on average and up to 0.7 (37 faces of 16 crystals), and five elements' mean surface energies within 21% of measurement; compounds' are untested."}, "notes": ["The slab has no spin, so any moment that Ni would take up at the face is left out.", "The surface stress is rough: in our test on one face of a metal, it went from 0.8 to 1.9 N/m with the mesh and the thickness.", "The cut breaks 17.6 Y–Al (3.05 to 3.13 Å), 13.2 Al–Al (2.79 Å), 13.2 Y–Ni (3.27 to 3.28 Å) and 6.6 Ni–Al (2.43 Å) bonds per nm², for the two new faces together.", "The slab's two sides differ, so its energy and stress are their means, and any pair of numbers is in the order of the terminations.", "The slab is bare and stoichiometric. A learned potential (PET-OMat) chose its cut and starting positions, from which r²SCAN relaxed it, with its middle held. A reconstruction may have been missed, and no other thickness was tried."], "values": {"mean_surface_energy_J_per_m2": 1.76, "work_function_eV": [4.45, 4.02], "mean_tensile_surface_stress_averaged_over_directions_N_per_m": 1.3, "outer_atoms_move_out_from_slab_middle_A": [{"Al": -0.01}, {"Y": 0.03, "Al": 0.06}]}, "structure": {"cell": {"a": 7.246, "c": 27.264}, "sites": [["Y", "6c", 0, 0, 0.1669], ["Ni", "18f", 0, 0.3397, 0.582], ["Al", "6c", 0, 0, 0.0519], ["Al", "6c", 0, 0, 0.2818], ["Al", "6c", 0, 0, 0.3869], ["Al", "9d", 0.3341, 0, 0], ["Al", "9e", 0.208, 0, 0.5], ["Al", "18f", 0, 0.6708, 0.432]], "relaxed_in": "r²SCAN", "starting_structure": "a calculated one from the Open Quantum Materials Database", "slab": {"atoms": 52, "thickness_A": 18.2, "surface_cell": {"a": 7.25, "b": 7.25, "gamma": 120.0}}}, "ground_state": {"method": "r²SCAN", "program": "dft", "energy_above_hull_meV_per_atom": 0, "magnetic_order": "none"}, "notes_on_the_results": {"notes": ["Another cut of this face gives 1.59 J/m²."]}, "run_times": {"this_property": ["The learned potential PET-OMat, first guess at the structure, which DFT may not use (26 atoms): 11 s on 4 vCPUs (AMD EPYC).", "The learned potential PET-OMat, screening and relaxations of candidate slabs, 4 runs: from 2.3 min (at most 200 atoms, 2 faces) to 6.5 min (at most 112 atoms, 12 faces) on 16 vCPUs (AMD EPYC), summing to 14 min.", "r²SCAN relaxation in a fixed cell, 5 runs (cell with vacuum): from 26 s (52 atoms, 25 k-points, 4 steps) to 4.3 min (104 atoms, 12 k-points, 5 steps) on 16 vCPUs, summing to 10 min.", "r²SCAN single point, 10 runs: from 39 s (26 atoms, 8×8×8 k-mesh) to 3.2 min (104 atoms, 24 k-points, cell with vacuum) on 16 vCPUs, summing to 16 min.", "Together these used 11 vCPU-hours.", "These runs were for 5 cuts of its faces together."]}}